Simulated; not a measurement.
{"formula": "Sr2Ag3InGe4", "space_group": "P-4m2", "property": "Bader charges", "method": {"name": "r²SCAN, with Bader's analysis of the density", "program": "our DFT code", "known_error": "In our tests on over 100 crystals, our DFT code's and VASP's mean charges of an element differed by 0.01 e in the median, and by about 0.3 e at most, in perchlorates, where our DFT code's match a calculation with all the electrons."}, "notes": ["Sites are numbered by element in the order of the structure's list, and are given only where an element's atoms differ by 0.05 e or more.", "A Bader charge is not an oxidation state: in a salt it's usually smaller, and in an alloy it also counts how the atoms share the space.", "Our own script averages the atoms' charges, and gives any maximum of the density on a bond between two like atoms of a non-metal or metalloid to those atoms.", "Electrons between the atoms, as in an electride, count as an atom's unless the density has a maximum there."], "values": {"mean_charges_e": {"Sr": 1.42, "Ag": -0.41, "In": 0.31, "Ge": -0.48}, "charges_of_unlike_sites_e": {"Ag1": -0.29, "Ag2": -0.48, "Ge1": -0.23, "Ge2": -0.23, "Ge3": -0.72}, "mean_basin_volumes_Å3": {"Sr": 19.5, "Ag": 22.4, "In": 22.2, "Ge": 23.8}}, "structure": {"cell": {"a": 4.396, "c": 11.571}, "sites": [["Sr", "2g", 0, 0.5, 0.2579], ["Ag", "1a", 0, 0, 0], ["Ag", "2g", 0, 0.5, 0.6331], ["In", "1b", 0.5, 0.5, 0], ["Ge", "1c", 0.5, 0.5, 0.5], ["Ge", "1d", 0, 0, 0.5], ["Ge", "2g", 0, 0.5, 0.8554]], "relaxed_in": "r²SCAN", "starting_structure": "a calculated one from the Alexandria database"}, "ground_state": {"method": "r²SCAN", "program": "our DFT code", "energy_above_hull_meV_per_atom": 55, "magnetic_order": "none"}, "run_times": {"this_property": ["Our DFT code, r²SCAN single point with Bader charges (10 atoms, 384 k-points): 26 s on 4 vCPUs (AMD EPYC)."]}}